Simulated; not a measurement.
{"formula": "Bi2CuVO7", "space_group": "P-1", "property": "Bader charges", "method": {"name": "r²SCAN+U (U = 3 eV on Cu and 1 eV on V), with Bader's analysis of the density", "program": "our DFT code", "known_error": "In our tests on over 100 crystals, our DFT code's and VASP's mean charges of an element differed by 0.01 e in the median, and by about 0.3 e at most, in perchlorates, where our DFT code's match a calculation with all the electrons."}, "notes": ["Sites are numbered by element in the order of the structure's list, and are given only where an element's atoms differ by 0.05 e or more.", "A Bader charge is not an oxidation state: in a salt it's usually smaller, and in an alloy it also counts how the atoms share the space.", "Our own script averages the atoms' charges, and gives any maximum of the density on a bond between two like atoms of a non-metal or metalloid to those atoms.", "The values leave out spin–orbit coupling.", "The remaining notes are on the crystal's structure and ground state.", "r²SCAN+U puts Cu's and Ag's filled d levels too high, so such a compound's gap is typically 0.8 to 1.5 eV too narrow, and can close."], "structure": {"cell": {"a": 5.993, "b": 7.182, "c": 7.705, "alpha": 90.26, "beta": 107.3, "gamma": 107.55}, "sites": [["Bi", "2i", 0.4618, 0.1154, 0.773], ["Bi", "2i", 0.474, 0.3715, 0.2067], ["Cu", "1a", 0, 0, 0], ["Cu", "1c", 0, 0.5, 0], ["V", "2i", 0.1121, 0.7693, 0.4232], ["O", "2i", 0.0596, 0.2655, 0.064], ["O", "2i", 0.209, 0.3083, 0.6811], ["O", "2i", 0.2096, 0.7888, 0.6603], ["O", "2i", 0.2393, 0.995, 0.3686], ["O", "2i", 0.2507, 0.6246, 0.3514], ["O", "2i", 0.3271, 0.0689, 0.0224], ["O", "2i", 0.3376, 0.5968, 0.017]], "relaxed_in": "r²SCAN+U (U = 3 eV on Cu and 1 eV on V)", "starting_structure": "a calculated one from the Alexandria database"}, "values": {"mean_charges_e": {"Bi": 2.05, "Cu": 1.3, "V": 2.24, "O": -1.09}, "charges_of_unlike_sites_e": {"O1": -0.97, "O2": -1.17, "O3": -1.11, "O4": -1.07, "O5": -1.08, "O6": -1.12, "O7": -1.11}, "mean_basin_volumes_Å3": {"Bi": 17.5, "Cu": 9.6, "V": 7.6, "O": 14.0}}, "ground_state": {"method": "r²SCAN+U", "program": "our DFT code", "energy_above_hull_meV_per_atom": 73, "magnetic_order": "none"}, "notes_on_the_results": {"notes": ["The remaining notes are on the crystal's structure and ground state.", "Spin–orbit coupling takes the ground state's density of states at the Fermi level from 0.00 to 0.08 per eV per atom."]}, "run_times": {"this_property": ["Our DFT code, r²SCAN+U single point with Bader charges (22 atoms, 324 k-points): 68 s on 16 vCPUs (AMD EPYC)."]}}